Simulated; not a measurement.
{"formula": "La3Cu2Zn2P4", "space_group": "P-3m1", "property": "electric field gradients and quadrupole couplings", "method": {"name": "r²SCAN", "program": "dft", "known_error": "In our tests on 74 crystals, 83 quadrupole couplings of various elements lay typically 10% from the measured ones, and within 25% four times in five, though small ones can be far off."}, "notes": ["The gradients are for atoms at rest. Vzz is the tensor's principal value of largest size. A coupling is the size of eQVzz/h, for the isotope's tabulated quadrupole moment Q (Stone, IAEA, INDC(NDS)-0833, 2021). A site's number counts its element's sites in the structure's order."], "structure": {"cell": {"a": 4.033, "c": 15.585}, "sites": [["La", "1a", 0, 0, 0], ["La", "2c", 0, 0, 0.2724], ["Cu", "2d", "1/3", "2/3", 0.137], ["Zn", "2d", "1/3", "2/3", 0.5606], ["P", "2d", "1/3", "2/3", 0.3991], ["P", "2d", "1/3", "2/3", 0.8612]], "relaxed_in": "r²SCAN", "starting_structure": "a calculated one from the Alexandria database"}, "values": {"sites": {"La1": {"Vzz_1e21_V_per_m2": -2.2, "asymmetry": 0.0, "isotope": "139La", "quadrupole_coupling_size_MHz": 11.0, "highest_NQR_line_MHz": 2.35}, "La2": {"Vzz_1e21_V_per_m2": -2.21, "asymmetry": 0.0, "isotope": "139La", "quadrupole_coupling_size_MHz": 11.0, "highest_NQR_line_MHz": 2.36}, "Cu": {"Vzz_1e21_V_per_m2": 3.6, "asymmetry": 0.0, "Vzz_axis": "along c", "isotope": "63Cu", "quadrupole_coupling_size_MHz": 19.2, "highest_NQR_line_MHz": 9.59}, "Zn": {"Vzz_1e21_V_per_m2": 1.19, "asymmetry": 0.0, "isotope": "67Zn", "quadrupole_coupling_size_MHz": 3.51, "highest_NQR_line_MHz": 1.05}, "P1": {"Vzz_1e21_V_per_m2": -1.1, "asymmetry": 0.0}, "P2": {"Vzz_1e21_V_per_m2": -2.24, "asymmetry": 0.0}}}, "ground_state": {"method": "r²SCAN", "program": "dft", "energy_above_hull_meV_per_atom": 87, "magnetic_order": "none"}, "notes_on_the_results": {"notes": ["By Löwdin's projections, Cu's d orbitals hold 9.67 electrons, and dxy + dx²−y² − (dxz + dyz)/2 − dz² is −0.02, with z along the axis of Vzz. These counts move charge from anions to cations, so they compare only between sites with like neighbours, and to about 0.03 electron. A positive imbalance makes Vzz more positive, but uneven p orbitals, which aren't counted, often outweigh it.", "At La1, La2, Zn, P1 and P2, a coarser mesh of k-points may change the gradient by up to a quarter, or by 0.04 × 10²¹ V/m² where it is small."]}, "run_times": {"this_property": ["r²SCAN single point with electric field gradients (11 atoms, 972 k-points): 13 s on 16 vCPUs (AMD EPYC).", "r²SCAN single point with electric field gradients (11 atoms, 576 k-points): 26 s on 4 vCPUs (AMD EPYC).", "r²SCAN single point (11 atoms, 576 k-points): 32 s on 4 vCPUs (AMD EPYC).", "Together these used 7.3 vCPU-minutes."]}}